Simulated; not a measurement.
{"fragment": "cyclo[C(CHCH3)CHCHCHCH]", "formula": "C7H8", "face": "IrAl(110)", "about": "Part of a network of reactions for the thermal atomic layer deposition of IrAl on itself. The slab was cut from the crystal at rev-vdW-DF2's lattice (a = 3.006 Å), and is 6.5 Å thick, with its lowest 50% of atoms held and Al and Ir outermost. In rev-vdW-DF2 it had the lowest surface energy, by only 1 to 3%, of 8 endings of 5 low-index faces that aren't polar, each in its smallest cell, at chemical potentials midway between those of the film's equilibria with its two neighbouring solids. In rev-vdW-DF2's tests of this slab with Cl, CO and an adatom, a finer k-mesh than the energies' moved an energy of adsorption by up to 0.04 eV (2.2%), a wider cell (where the site was the same) by 0.02 eV (1.0%), and more held layers by 0.08 eV (4.1%), where the percentages are of those energies' mean size.", "method": "Plane-wave PAW DFT. rev-vdW-DF2 made the structures and vibrations, from starts that learned potentials proposed, and r²SCAN+rVV10, optB88-vdW and RPBE are single points on those structures. optB88-vdW is close kin to rev-vdW-DF2, so their agreement shows little, and RPBE has no dispersion, so it binds large fragments too weakly. A star marks what is adsorbed. Each fragment is alone in its cell on a clean face, where a film that grows is crowded and rough. Energies are electronic, with no zero-point energy unless they say so. The slab is Al32Ir32, with its lowest 32 atoms held, in a cell of 1.02 nm² by 25 Å, with a dipole correction. Its k-mesh is 2×2 shifted for structures and 3×3 for energies, which are extrapolated from a Gaussian smearing of 0.2 eV. Each energy had a search for lower electronic states. rev-vdW-DF2's also tested for a magnet, and the other methods have spin only where it found one. Free molecules and solids were relaxed in rev-vdW-DF2 too, in cells and meshes of their own, and each method has one cutoff for them and the slab. Atoms count as bonded within 1.22 times the sum of their covalent radii plus 0.1 Å, and hollows of different stacking aren't told apart. Wavenumbers are with the slab held still, so by the reduced mass the stretch of a bond to one of its atoms is too low, by up to about half where that atom is much the lighter.", "search": "The learned potential PET-MAD relaxed 112 starts, which were made by docking it at random sites. It then tried 96 changes to the lowest. Another learned potential relaxed 144 more starts. DFT relaxed 5 of the proposed structures.", "known_errors": ["Against 9 binding energies of H, O and small molecules on Ru, Rh and Ir, derived from measurements, the mean absolute error was 0.33 eV (29% of the mean size) in rev-vdW-DF2, 0.49 (43%) in r²SCAN+rVV10, 0.33 (29%) in optB88-vdW and 0.29 (25%) in RPBE. In rev-vdW-DF2, all of them were too strong. RPBE's error is mostly that of NH₃ and two alkanes, which it binds too weakly or not at all. In rev-vdW-DF2, 7 differences between them of over 0.2 eV (0.61 on average) were 25% off, and 100% had the right sign. So rev-vdW-DF2 missed our pass mark (0.2 eV and 25%, with differences under 50% off and 85% right in sign). Trends between faces are barely tested. No measured case had a halogen, a precursor or a large ligand, or was on Mo or a compound.", "A random 75 early fragments were searched again, about three times as hard and from another seed. In rev-vdW-DF2 that found a state over 0.1 eV lower (3% of a mean formation energy) in 6 of them, by at most 0.8 eV. The larger ones among them had had about 50 to 65 starts on PET-MAD, where later ones have 112."], "first_starts_that_became_something_else_on_PET-MAD": {"cyclo[C(CHCH3)CCHCHCH]* + H*": 5, "cyclo[C(CHCH3)CHCCHCH]* + H*": 2, "[CH3][CH]1[C]2[CH][CH][CH][CH]21*": 1}, "adsorption_energy_eV": {"reaction": "cyclo[C(CHCH3)CHCHCHCH](g) → cyclo[C(CHCH3)CHCHCHCH]*", "rev-vdW-DF2": -2.42, "r²SCAN+rVV10": -2.81, "optB88-vdW": -2.21, "RPBE": -0.87, "range": "1.94 eV, 93% of their mean size (0.60 eV without RPBE)", "signs": "agree"}, "formation_energy_eV": {"reaction": "7 CH4(g) → cyclo[C(CHCH3)CHCHCHCH]* + 10 H2(g)", "rev-vdW-DF2": 5.86, "r²SCAN+rVV10": 6.53, "optB88-vdW": 6.0, "RPBE": 8.16, "range": "2.30 eV, 35% of their mean size (0.67 eV without RPBE)", "signs": "agree"}, "desorption": {"about": "Whole, by detailed balance with an ideal gas, assuming that every collision sticks with no barrier, on 15 sites a nm². It may react sooner. The adsorbate's atoms vibrate harmonically on a rigid slab, with imaginary modes and those under 50 cm⁻¹ raised to that, which understates the entropy of what is loosely bound.", "°C": [200, 300, 400], "rev-vdW-DF2_zero_point_change_on_adsorbing_eV": 0.03, "free_energy_of_adsorption_at_10_Pa_eV": {"rev-vdW-DF2": [-0.96, -0.66, -0.37], "r²SCAN+rVV10": [-1.35, -1.06, -0.76], "optB88-vdW": [-0.76, -0.46, -0.17], "RPBE": [0.59, 0.89, 1.18]}, "log10_rate_constant_per_s": {"rev-vdW-DF2": [-6.3, -1.9, 1.1], "r²SCAN+rVV10": [-10.5, -5.4, -1.9], "optB88-vdW": [-4.1, -0.2, 2.6], "RPBE": [10.2, 11.7, 12.7], "range": [20.7, 17.1, 14.6], "range_without_RPBE": [6.4, 5.2, 4.5]}}, "in_rev-vdW-DF2": {"bonded": "C to 1 Al; C to 1 Ir (×4)", "bonds_to_the_slab_Å": {"C7–Al(s)": [2.52], "C8–Ir(s)": [2.22], "C10–Ir(s)": [2.23], "C12–Ir(s)": [2.22], "C14–Ir(s)": [2.21]}, "own_bonds_Å": {"C1–C5": 1.49, "C5–C7": 1.36, "C7–C8": 1.49, "C8–C10": 1.45, "C10–C12": 1.51, "C7–C14": 1.49, "C12–C14": 1.45}, "bader_charge_e": -0.47, "bader_charges_e": {"C1": 0.03, "C5": -0.03, "C7": -0.15, "C8": -0.11, "C10": -0.18, "C12": -0.18, "C14": -0.12}, "work_function_eV": {"clean": 5.22, "with_it": 4.16}, "d_band_centre_of_the_bonded_atoms_when_clean_eV": -1.69, "largest_move_of_a_slab_atom_Å": 0.18, "wavenumbers_cm-1": "71 89 119 125 160 211 235 307 395 395 472 592 627 653 738 808 824 845 859 883 931 954 963 998 1004 1042 1076 1172 1231 1251 1273 1325 1346 1358 1411 1421 1617 2912 2955 3023 3043 3052 3059 3078 3088", "poses_and_their_eV_above_it_on_the_structures_mesh": [["C to 1 Al; C to 1 Ir (×4)", 0.0], ["C to 1 Ir (×4); C to 1 Al (×2)", 0.08], ["C to 1 Ir (×4)", 0.28], ["C to 1 Ir (×2); C to 1 Al (×3)", 0.32]], "structure_Å": "C1 0.00 0.00 3.29; H2 0.14 1.08 3.14; H3 0.14 -0.23 4.36; H4 0.81 -0.51 2.73; C5 -1.34 -0.48 2.84; H6 -1.53 -1.56 2.97; C7 -2.34 0.27 2.33; C8 -2.35 1.73 2.07; H9 -1.62 2.39 2.55; C10 -3.72 2.15 1.89; H11 -4.11 3.08 2.32; C12 -4.59 0.91 1.88; H13 -5.58 0.94 2.32; C14 -3.71 -0.23 2.04; H15 -4.06 -1.15 2.52; Al(s) -1.68 -0.21 -0.05; Ir(s) -2.66 2.27 -0.07; Ir(s) -4.34 -0.10 -0.08"}, "run_times": ["a search for a fragment's poses with the learned potential PET-MAD (79 atoms): 446 s on 16 vCPUs (AMD EPYC).", "relaxations with a learned potential, and not DFT (79 atoms): 18 s on one shared H100.", "rev-vdW-DF2 relaxation of a slab, 6 runs (64 to 79 atoms): 18 to 1,008 s each on 16 vCPUs (AMD EPYC, Intel Xeon).", "rev-vdW-DF2 single point on a slab, with a search for lower electronic states, 4 runs (64 to 79 atoms): 13 to 186 s each on 16 vCPUs (AMD EPYC).", "r²SCAN+rVV10 single point on a slab, with a search for lower electronic states, 2 runs (64 to 79 atoms): 79 to 137 s each on 16 vCPUs (AMD EPYC).", "optB88-vdW single point on a slab, with a search for lower electronic states, 2 runs (64 to 79 atoms): 30 to 80 s each on 16 vCPUs (AMD EPYC).", "RPBE single point on a slab, with a search for lower electronic states, 2 runs (64 to 79 atoms): 19 to 65 s each on 16 vCPUs (AMD EPYC).", "rev-vdW-DF2 force constants of an adsorbate by finite differences in the DFT code, 3 runs (79 atoms): 744 to 1,126 s each on 16 vCPUs (Intel Xeon)."]}